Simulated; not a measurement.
{"formula": "MgC2S2O6F6", "space_group": "R-3", "property": "orbital make-up of the electronic states", "method": {"name": "r²SCAN+rVV10, with Löwdin's projections of the states", "program": "our DFT code", "known_error": "In our tests on 61 crystals, our DFT code and VASP agreed within 0.05 eV on a centre and 1 point on a share nine times in ten, but another choice of orbitals often changes a share by 10 to 60% of itself, and typically moves a centre by 0.1 eV, or by 0.3 for an early metal's d and 0.7 for a metal's p."}, "notes": ["Our DFT code projects the states on free atoms' orbitals, made orthogonal by Löwdin's method, and our own script averages over energy, so counts and shares are approximate.", "A shell's centre is the mean energy of the middle 80% of its filled states, over all its element's atoms, and its marks are the means around their 10% and 90% points. Its count includes its share of the bonds, so a formally empty shell has one too.", "Energies are from the valence-band top, and states are counted down to −12 eV. A shell may have gaps between its marks, so its centre is a mean and needn't be a level. Weight in a distant band can pull a mark far out, and the centre too.", "The shares of the highest filled and the lowest empty state are means over any states that are degenerate with them. Those within 0.3 eV can differ, since a flatter band nearby can outweigh that state.", "The remaining notes are on the crystal's structure and ground state.", "The gap in r²SCAN+rVV10 is typically 20 to 30% too narrow, by our tests."], "caution": "Some of these results are doubtful; see the notes after them.", "values": {"filled_shells": {"C 2p": {"electrons_per_atom": 1.6, "centre_eV": -7.55, "lower_mark_eV": -10.7, "upper_mark_eV": -1.5}, "S 3p": {"electrons_per_atom": 1.6, "centre_eV": -6.41, "lower_mark_eV": -11.6, "upper_mark_eV": -3.4}, "O 2p": {"electrons_per_atom": 4.9, "centre_eV": -2.55, "lower_mark_eV": -6.4, "upper_mark_eV": -0.3}, "F 2p": {"electrons_per_atom": 5.3, "centre_eV": -4.65, "lower_mark_eV": -8.6, "upper_mark_eV": -2.5}}, "shares_within_0.3_eV_of_the_valence_band_top_percent": {"O 2p": 92, "F 2p": 3, "C 2p": 2, "the rest": 3}, "shares_within_0.3_eV_of_the_conduction_band_bottom_percent": {"O 2p": 12, "S 3p": 7, "C 2p": 5, "F 2p": 2, "the rest": 74}, "shares_of_the_highest_filled_state_percent": {"O 2p": 93, "F 2p": 3, "C 2p": 2, "the rest": 2}, "shares_of_the_lowest_empty_state_percent": {"O 2p": 12, "S 3p": 6, "C 2p": 4, "F 2p": 1, "the rest": 77}}, "structure": {"cell": {"a": 4.942, "c": 30.427}, "sites": [["Mg", "3a", 0, 0, 0], ["C", "6c", 0, 0, 0.2211], ["S", "6c", 0, 0, 0.2817], ["O", "18f", 0.0301, 0.4039, 0.3734], ["F", "18f", 0.0294, 0.2671, 0.2066]], "relaxed_in": "r²SCAN+rVV10", "starting_structure": "a calculated one from the Materials Cloud three-dimensional crystals database, as copied in the data set Massive Atomic Diversity"}, "ground_state": {"method": "r²SCAN+rVV10", "program": "our DFT code", "energy_above_hull_meV_per_atom": 144, "magnetic_order": "none"}, "notes_on_the_results": {"notes": ["What a shell has below the lowest energy that is counted, as in the 2s bands of N, O and F, is left out, so its count can be short. That limit may run through a band here, so the marks and centres of C 2p and S 3p may depend on it.", "The rest of the states lies in shells that aren't named, such as most elements' outer s, or in no orbital, as between the atoms. At the conduction-band bottom it is so large that the named shells are a poor description. Most metals' empty p shells aren't projected on, so their neighbours' counts and shares take in part of that weight."]}, "run_times": {"this_property": ["Our DFT code, r²SCAN+rVV10 single point with density of states (17 atoms, 6×6×6 k-mesh, 13×13×13 k-mesh for the density of states): 23 s on 16 vCPUs (AMD EPYC)."]}}